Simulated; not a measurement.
{"formula": "Mg3Pd2Au2", "space_group": "C2/m", "property": "Mössbauer parameters", "of": {"nucleus": "197Au"}, "method": {"name": "r²SCAN", "program": "dft", "known_error": "Those of linear gold(I) were 11 to 38% too small, and those of square-planar gold(III) up to 1.9 mm/s off, most of all where the measured one is near zero."}, "notes": ["Spin–orbit coupling is left out, which can move the gradients at and beside Au. In our tests it moved some heavy elements' by next to nothing, and Bi's in Bi₂Se₃ by over half.", "The line was fitted to shifts from −1.47 to +2.45 mm/s, so one outside that range may be further off."], "values": {"sites": {"Au": {"isomer_shift_mm_per_s": null, "quadrupole_splitting_mm_per_s": 1.41, "Vzz_1e21_V_per_m2": 12.7, "asymmetry": 0.5, "Vzz_axis": "at 49° to its shortest bond (to Mg)"}}}, "structure": {"cell": {"a": 8.644, "b": 4.133, "c": 6.635, "beta": 102.33}, "sites": [["Mg", "2a", 0, 0, 0], ["Mg", "4i", 0.4141, 0, 0.2951], ["Pd", "4i", 0.1343, 0, 0.416], ["Au", "4i", 0.2927, 0, 0.8541]], "relaxed_in": "r²SCAN", "starting_structure": "a calculated one from the Alexandria database"}, "ground_state": {"method": "r²SCAN", "program": "dft", "energy_above_hull_meV_per_atom": 64, "magnetic_order": "none"}, "notes_on_the_results": {"notes": ["The parameters are for atoms at rest. Velocities are for the γ ray of 77.3 keV. The splitting has the sign of eQVzz, for the ground level's tabulated quadrupole moment Q of +547 mb (Stone, IAEA, INDC(NDS)-0833, 2021).", "At Au the isomer shift comes out as +3.64 mm/s.", "By Löwdin's projections in the DFT code, Au's d orbitals hold 9.81 electrons, and dxy + dx²−y² − (dxz + dyz)/2 − dz² is −0.01, with z along the axis of Vzz. These counts move charge from anions to cations, so they compare only between sites with like neighbours, and to about 0.03 electron. A positive imbalance makes Vzz more positive, but uneven p orbitals, which aren't counted, often outweigh it.", "The isomer shift is against a source in Pt, from the density at the nucleus by a straight line that is fitted to the measured shifts of 12 sites. It misses those by nearly a fifth of their range, so the shift isn't given as a value."]}, "run_times": {"this_property": ["r²SCAN single point with electric field gradients (7 atoms, 3,520 k-points): 64 s on 16 vCPUs (Intel Xeon).", "r²SCAN single point with electric field gradients on a coarser k-mesh as a check (7 atoms, 1,600 k-points): 66 s on 4 vCPUs (Intel Xeon).", "r²SCAN single point (7 atoms, 784 k-points): 11 s on 16 vCPUs (AMD EPYC).", "Together these used 24 vCPU-minutes."]}}